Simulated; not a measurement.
{"fragment": "SiCl4", "formula": "SiCl4", "covered_by": "Mo*, 24 in the cell, or 19.4 a nm²", "face": "tetragonal MoSi₂(112)", "about": "Part of a network of reactions for the thermal atomic layer deposition of MoSi2 on itself. The slab was cut from the crystal at rev-vdW-DF2's lattice (a = 3.215, c = 7.867 Å), and is 8.3 Å thick, with its lowest 57% of atoms held and Si outermost. In rev-vdW-DF2 it had the lowest surface energy of 19 endings of 9 low-index faces that aren't polar, each in its smallest cell, at chemical potentials midway between those of the film's equilibria with its two neighbouring solids. In rev-vdW-DF2's tests of this slab with Cl, CO and an adatom, a finer k-mesh than the energies' moved an energy of adsorption by up to 0.02 eV (1.8%), a wider cell (where the site was the same) by 0.03 eV (2.3%), and more held layers by 0.09 eV (7.4%), where the percentages are of those energies' mean size. Its outer atoms shift off their symmetric places, in patterns that lie within 0.02 eV a cell of one another. The film is taken to be this form of the crystal, though it may grow in another, or be amorphous.", "method": "Plane-wave PAW DFT in our DFT code. rev-vdW-DF2 made the structures and vibrations, from starts that learned potentials proposed, and r²SCAN+rVV10, optB88-vdW and RPBE are single points on those structures. optB88-vdW is close kin to rev-vdW-DF2, so their agreement shows little. RPBE has no dispersion, so it binds large fragments too weakly, to the slab and to each other. A star marks what is adsorbed. Energies are electronic, with no zero-point energy unless they say so. PET-MAD ran with D3 dispersion. The slab is Mo24Si60, with its lowest 48 atoms held, in a cell of 1.24 nm² by 30 Å, with a dipole correction. Its k-mesh is 2×2 shifted for structures and 3×3 for energies, which are extrapolated from a Gaussian smearing of 0.2 eV. Each energy had a search for lower electronic states. rev-vdW-DF2's also tested for a magnet, and the other methods have spin only where it found one. In a bond or a structure the slab's atoms are marked (s) and the layer's (l), and z is from the slab's highest atom under the layer alone. Atoms count as bonded within 1.22 times the sum of their covalent radii plus 0.1 Å, and hollows of different stacking aren't told apart. Wavenumbers are with the slab held still, so by the reduced mass the stretch of a bond to one of its atoms is too low, by up to about half where that atom is much the lighter. The layer is held still too, so the stretch of a heavy atom's bond to one of its light atoms can be several times too low. The layer serves as the surface. Its atoms stay near their places in the lowest arrangement found in which all touch the slab, and none of the slab's moves by over about 1.8 Å. Each energy is taken against that layer alone. Whatever the equation names is added to the whole layer. Whether such a layer would form, or last at a process's temperature, isn't tested here.", "the_layer_alone_in_rev-vdW-DF2": {"copies_by_their_bonds": {"Mo to 1 Si": 9, "Mo to 2 Mo and 5 Si": 6, "Mo to 1 Mo and 2 Si": 3, "Mo to 1 Mo and 3 Si": 3, "Mo to 2 Si": 3}, "contacts_of_bonding_length_between_copies": {"Mo–Mo": 73}}, "known_errors": ["Against 9 binding energies of H, O and small molecules on Ru, Rh and Ir, derived from measurements, the mean absolute error was 0.33 eV (29% of the mean size) in rev-vdW-DF2, 0.49 (43%) in r²SCAN+rVV10, 0.33 (29%) in optB88-vdW and 0.29 (25%) in RPBE. In rev-vdW-DF2, all of them were too strong. RPBE's error is mostly that of NH₃ and two alkanes, which it binds too weakly or not at all. In rev-vdW-DF2, 7 differences between them of over 0.2 eV (0.61 on average) were 25% off, and 100% had the right sign. So rev-vdW-DF2 missed our pass mark (0.2 eV and 25%, with differences under 50% off and 85% right in sign). Trends between faces are barely tested. No measured case had a halogen, a precursor or a large ligand, or was on Mo or a compound.", "That check is of clean faces. Among spectators only two values were checked, water's binding among O on Ru and CO's barrier to burning among O on Rh (with 0.44 of a layer, against the measured 0.5), and the mean absolute error was 0.18 eV (20% of the mean size) in rev-vdW-DF2, 0.33 (37%) in r²SCAN+rVV10, 0.18 (21%) in optB88-vdW and 0.27 (30%) in RPBE. These are too few for a pass.", "A lower arrangement may exist. A fragment that is no step's reactant has seldom had such a start.", "Of 161 random states and tops on covered faces, a search twice as long from another seed found one lower by over 0.1 eV for 29 (18%), by 1.12 eV at most, and only a higher one for 25. It found one for 1 of the 2 that had none.", "In 14 random cases with no spin in the narrower cells, VASP's r²SCAN+rVV10 gave the saddles' heights over their two ends within 0.008 eV of this program's on average (1.0% of their mean size), and 0.04 eV at worst."], "search": "The learned potential PET-MAD relaxed 112 starts, and then 96 changes to the lowest. The starts brought the free molecule down onto the layer, so a lower form may lie behind a barrier. Another learned potential relaxed the lowest again, with more starts. DFT relaxed 5 of the proposed structures.", "reaction": "SiCl4(g) → SiCl4*", "its_energy_eV": {"covered": {"rev-vdW-DF2": -1.03, "r²SCAN+rVV10": -1.15, "optB88-vdW": -1.09, "RPBE": -0.01, "range": "1.14 eV, 139% of their mean size (0.12 eV without RPBE)", "signs": "too near zero to tell"}, "clean": {"rev-vdW-DF2": -0.41, "r²SCAN+rVV10": -0.42, "optB88-vdW": -0.52, "RPBE": 0.23}}, "rise_from_the_clean_face_eV": {"rev-vdW-DF2": -0.62, "r²SCAN+rVV10": -0.72, "optB88-vdW": -0.57, "RPBE": -0.24, "range": "0.48 eV, 89% of their mean size (0.15 eV without RPBE)", "signs": "agree"}, "in_rev-vdW-DF2": {"bonded": "Cl to 1 Mo (×2)", "bonded_on_the_clean_face": "no bond to the slab", "bonds_to_the_slab_Å": {"Cl3–Mo(l)": [2.5], "Cl5–Mo(l)": [2.55]}, "own_bonds_Å": {"Cl1–Si2": 2.05, "Si2–Cl3": 2.14, "Si2–Cl4": 2.04, "Si2–Cl5": 2.11}, "bader_charge_e": -0.25, "bader_charges_e": {"Cl1": -0.71, "Si2": 2.67, "Cl3": -0.72, "Cl4": -0.74, "Cl5": -0.74}, "work_function_eV": {"the_layer_alone": 4.26, "with_it": 3.9}, "wavenumbers_cm-1": "17 38 46 49 70 80 114 153 158 170 208 251 459 516 570", "structure_Å": "Cl1 0.00 0.00 7.80; Si2 -0.19 -0.11 5.77; Cl3 -0.73 1.86 5.14; Cl4 -1.64 -1.45 5.27; Cl5 1.71 -0.66 5.01; Mo(l) -1.39 1.71 2.74; Mo(l) 1.81 -1.22 2.53"}, "notes": ["SiCl4* is bound differently on the clean face (no bond to the slab), so the two faces' values are of unlike states."], "doubts": ["Some of these results are doubtful; see the notes after them."], "notes_on_the_results": {"doubts": ["In rev-vdW-DF2 4 of 5 starts of SiCl4* didn't stay as they were. The lowest of those became 4 Cl* + Si*, 7.04 eV below the given state, which may be short-lived.", "On PET-MAD 36 of 112 starts of SiCl4* broke up, so it may split as it lands. Its state is only the lowest that stayed whole."]}, "run_times": ["a search for a fragment's layers with the learned potential PET-MAD (112 atoms): 2,851 s on 16 vCPUs (AMD EPYC).", "anneals by molecular dynamics, and relaxations with a learned potential, and not DFT (108 atoms): 99 s on one shared H100.", "relaxations with a learned potential, and not DFT, 2 runs (108 to 113 atoms): 1 to 22 s each on one shared H100.", "rev-vdW-DF2 relaxation of a slab in our DFT code, 9 runs (108 to 113 atoms): 120 to 1,022 s each on 16 vCPUs (AMD EPYC).", "rev-vdW-DF2 single point on a slab in our DFT code, with a search for lower electronic states, 4 runs (108 to 113 atoms): 24 to 439 s each on 16 vCPUs (AMD EPYC).", "a search for a fragment's poses with the learned potential PET-MAD (113 atoms): 2,185 s on 16 vCPUs (Intel Xeon).", "r²SCAN+rVV10 single point on a slab in our DFT code, with a search for lower electronic states, 2 runs (108 to 113 atoms): 221 to 282 s each on 16 vCPUs (AMD EPYC).", "optB88-vdW single point on a slab in our DFT code, with a search for lower electronic states, 2 runs (108 to 113 atoms): 53 to 111 s each on 16 vCPUs (AMD EPYC).", "RPBE single point on a slab in our DFT code, with a search for lower electronic states, 2 runs (108 to 113 atoms): 80 to 123 s each on 16 vCPUs (AMD EPYC, Intel Xeon).", "rev-vdW-DF2 force constants of an adsorbate by finite differences in our DFT code (113 atoms): 593 s on 16 vCPUs (AMD EPYC)."]}